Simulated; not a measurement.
{"formula": "SrBi2O3(TeO3)", "space_group": "R3", "property": "electric field gradients and quadrupole couplings", "method": {"name": "r²SCAN", "program": "dft", "known_error": "In our tests on 74 crystals, 83 quadrupole couplings of various elements lay typically 10% from the measured ones, and within 25% four times in five, though small ones can be far off."}, "notes": ["The gradients are for atoms at rest. Vzz is the tensor's principal value of largest size. A coupling is the size of eQVzz/h, for the isotope's tabulated quadrupole moment Q (Stone, IAEA, INDC(NDS)-0833, 2021, and for Bi arXiv:2503.19488). A site's number counts its element's sites in the structure's order. The gradients are calculated with harder PAW data than usual, which can change the gradients at elements other than Bi by about a tenth.", "Spin–orbit coupling is left out, which can move the gradients at and beside Bi and Te. In our tests it moved some heavy elements' by next to nothing, and Bi's in Bi₂Se₃ by over half.", "The remaining notes are on the crystal's structure and ground state.", "With spin–orbit coupling a gap in r²SCAN is usually too narrow, so it needn't be nearer the real one than the gap without."], "structure": {"cell": {"a": 6.226, "c": 15.644}, "sites": [["Sr", "3a", 0, 0, 0], ["Bi", "3a", 0, 0, 0.2135], ["Bi", "3a", 0, 0, 0.745], ["Te", "3a", 0, 0, 0.5321], ["O", "9b", 0.0258, 0.7615, 0.6013], ["O", "9b", 0.0917, 0.3713, 0.7925]], "relaxed_in": "r²SCAN", "starting_structure": "a calculated one from the Alexandria database"}, "values": {"sites": {"Sr": {"Vzz_1e21_V_per_m2": -0.54, "asymmetry": 0.0, "isotope": "87Sr", "quadrupole_coupling_size_MHz": 4.02, "highest_NQR_line_MHz": 0.67}, "Bi1": {"Vzz_1e21_V_per_m2": -48.5, "asymmetry": 0.0, "Vzz_axis": "along c", "isotope": "209Bi", "quadrupole_coupling_size_MHz": 495, "highest_NQR_line_MHz": 82.5}, "Bi2": {"Vzz_1e21_V_per_m2": 16.0, "asymmetry": 0.0, "Vzz_axis": "along c", "isotope": "209Bi", "quadrupole_coupling_size_MHz": 164, "highest_NQR_line_MHz": 27.3}, "Te": {"Vzz_1e21_V_per_m2": -51.4, "asymmetry": 0.0}, "O1": {"Vzz_1e21_V_per_m2": 9.55, "asymmetry": 0.26, "isotope": "17O", "quadrupole_coupling_size_MHz": 5.91, "highest_NQR_line_MHz": 1.75}, "O2": {"Vzz_1e21_V_per_m2": 7.46, "asymmetry": 0.17, "isotope": "17O", "quadrupole_coupling_size_MHz": 4.62, "highest_NQR_line_MHz": 1.38}}}, "ground_state": {"method": "r²SCAN", "program": "dft", "energy_above_hull_meV_per_atom": 106, "magnetic_order": "none"}, "notes_on_the_results": {"notes": ["By Löwdin's projections, Bi1's p orbital along the axis of Vzz holds 0.67 electrons, and the two across it 0.53 each on average; Bi2's p orbital along the axis of Vzz holds 0.56 electrons, and the two across it 0.53 each on average. These counts move charge from anions to cations, so they compare only between sites with like neighbours, and to about 0.03 electron. In our tests an imbalance of under 0.2 electron followed the gradient poorly.", "The remaining notes are on the crystal's structure and ground state.", "Without spin–orbit coupling, a wide gap in r²SCAN of an oxide of Bi is typically within about 10% of the measured edge of absorption."]}, "run_times": {"this_property": ["r²SCAN single point with electric field gradients (10 atoms, 6×6×6 k-mesh, 800 eV cutoff): 61 s on 4 vCPUs (Intel Xeon).", "r²SCAN single point (10 atoms, 6×6×6 k-mesh): 30 s on 4 vCPUs (Intel Xeon).", "Together these used 6.1 vCPU-minutes."]}}